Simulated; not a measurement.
{"formula": "GaTaO4", "space_group": "I4_1md", "property": "elastic stiffness", "method": {"name": "r²SCAN, from the stresses under strains of about 1% with the atoms relaxed, at 0 K", "program": "dft", "known_error": "In our tests of r²SCAN on semiconductors and insulators without moments, the bulk modulus was typically 6% from the measured one (167 crystals), and the shear modulus 4%, mostly too high (57)."}, "notes": ["The constants are the independent ones, in Voigt's notation, with x along a and y in the plane of a and b.", "The first three moduli are a polycrystal's, as Hill's means of Reuss's and Voigt's bounds, and they give the sound speeds and the Debye temperature. The hydrostatic bulk modulus is a single crystal's, in the limit of zero pressure. The minimum conductivity is Cahill's estimate of what vibrations alone would carry in the same solid fully disordered, at high temperature, and isn't the crystal's.", "An elastically stable crystal can still have unstable vibrations.", "The values leave out spin–orbit coupling.", "The remaining notes are on the crystal's structure and ground state.", "The gap in r²SCAN is typically 20 to 30% too narrow, by our tests."], "caution": "The crystal's structure or ground state is in some doubt; see the notes after the results.", "structure": {"cell": {"a": 6.56, "c": 6.051}, "sites": [["Ga", "4a", 0, 0, 0], ["Ta", "4a", 0, 0, 0.49], ["O", "8b", 0, 0.1956, 0.7513], ["O", "8b", 0, 0.2006, 0.2571]], "relaxed_in": "r²SCAN", "starting_structure": "a calculated one from the Alexandria database"}, "values": {"bulk_modulus_GPa": 233, "shear_modulus_GPa": 109, "young_modulus_GPa": 283, "poisson_ratio": 0.3, "elastically_stable": true, "elastic_constants_GPa": {"C11": 454, "C12": 50.6, "C13": 165, "C33": 440, "C44": 109, "C66": 53.7}, "density_g_per_cm3": 8.03, "hydrostatic_bulk_modulus_GPa": 231, "bulk_modulus_bounds_GPa": [231, 234], "shear_modulus_bounds_GPa": [99.4, 119], "universal_anisotropy_index": 0.99, "bulk_over_shear_modulus": 2.14, "young_moduli_along_x_y_z_GPa": [392, 392, 332], "linear_compressibilities_along_x_y_z_per_TPa": [1.64, 1.64, 1.04], "longitudinal_sound_speed_km_per_s": 6.87, "transverse_sound_speed_km_per_s": 3.69, "mean_sound_speed_km_per_s": 4.12, "debye_temperature_K": 554, "minimum_lattice_thermal_conductivity_W_per_m_K": 1.6}, "ground_state": {"method": "r²SCAN", "program": "dft", "energy_above_hull_meV_per_atom": 40, "magnetic_order": "none"}, "notes_on_the_results": {"notes": ["The remaining notes are on the crystal's structure and ground state.", "The crystal lies 40 meV per atom above another structure of this formula, one built by analogy with a form of InTaO₄, in space group P2/c."]}, "run_times": {"this_property": ["r²SCAN relaxation in a fixed cell for the elastic constants, 4 runs (12 atoms, 192 k-points): from 11 s (5 steps) to 17 s (6 steps) on 16 vCPUs (AMD EPYC), summing to 56 s.", "r²SCAN relaxation in a fixed cell for the elastic constants (12 atoms, 192 k-points, 1 step): 12 s on 4 vCPUs (AMD EPYC).", "Together these used 16 vCPU-minutes."]}}